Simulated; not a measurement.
{"formula": "Li2CdSnS4", "space_group": "Pmn2_1", "property": "point defect", "of": {"defect": "In on Cd's site"}, "method": {"name": "HSE06 supercell at one k-point, with the atoms held where r²SCAN left them after a search in PBEsol, and corrected for its size", "program": "VASP 6.6.1, with our DFT code for the band gap and the permittivities, and pydefect 0.10.1 for the correction"}, "notes": ["Charges from +1 to −1 were calculated, in a supercell of 48 atoms whose images lie 9.6 Å apart. There, at one mean-value k-point, away from Γ, VASP relaxed twelve defect structures with PBEsol, and then, with r²SCAN, the best at each charge that the defect held. A relaxation stops, often at its first step in the second functional, once it is predicted to gain under 4 meV more in the first or 8 meV in the second, and that gain is counted. One that runs out of steps may have up to 50 meV left. The size correction (after Kumagai and Oba) uses a static permittivity of 6.5 to 8.2 by axis.", "Only the nearest neighbours are listed, so longer bonds may be left out.", "The remaining notes are on the crystal's structure and ground state.", "The gap in r²SCAN is typically 20 to 30% too narrow, by our tests."], "caution": "Some of these results are doubtful; see the notes after them.", "values": {"host_band_gap_eV": 3.07, "stable_charges": null, "transition_levels": [{"charges": "+1/-1", "above_valence_band_eV": null, "below_conduction_band_eV": null}]}, "structure": {"cell": {"a": 8, "b": 6.988, "c": 6.536}, "sites": [["Li", "4b", 0.2482, 0.1684, 0], ["Cd", "2a", 0, 0.3419, 0.5], ["Sn", "2a", 0, 0.6698, 0.9977], ["S", "2a", 0, 0.3424, 0.1089], ["S", "2a", 0, 0.6847, 0.63], ["S", "4b", 0.2408, 0.8375, 0.1257]], "relaxed_in": "r²SCAN", "starting_structure": "a measured one from the Crystallography Open Database"}, "ground_state": {"method": "r²SCAN", "program": "our DFT code", "energy_above_hull_meV_per_atom": 0, "magnetic_order": "none"}, "notes_on_the_results": {"notes": ["VASP then ran HSE06 on four of the defect's structures and on the perfect cell, with the atoms held. Those are the states that were stable in r²SCAN or might become so, and the hybrid hasn't tested any other charge. The valence-band top is the perfect cell's highest level, moved by r²SCAN's step from its k-point to the true top, and the gap of 3.1 eV is HSE06's by our DFT code. These values leave out spin–orbit coupling, which narrows the ground state's gap by 0.02 eV.", "As the Fermi level rises through the gap, the defect's charge seems to go from +1 to −1. (+1/−1) isn't settled: at a charge of 0, the study in r²SCAN, with self-interaction taken out, traps its electron, and the hybrid binds it less than that study does, and by under 0.6 eV if at all, on a structure from that study. Whatever that state's energy, the charges +1 and −1 cross 2.98 eV above the valence-band top and 0.08 eV below the conduction-band bottom, so the donor level is at least that deep. The charge of −1 may not be stable at all, since the state at a charge of 0 may lie lower.", "Counting from the valence-band top, the study from r²SCAN's energies, in the same gap, has (+1/0) at 2.52 eV. That study's energy at a charge of 0 isn't plain r²SCAN's, whose self-interaction tends to spread a carrier. The trapped electron's energy is taken from its orbital, as calculated in the same structure without that carrier. Not all of that study's levels are settled.", "At a charge of +1, it has 4 S at 2.49 Å, where Cd had 4 S at 2.55 Å. At a charge of −1, it has 4 S at 2.47 to 2.75 Å, where Cd had 4 S at 2.55 Å (of which 1 S is now 3.95 Å away), and lies 1.7 Å off the site.", "With self-interaction taken out, the study in r²SCAN traps an electron 0.55 eV from the conduction-band bottom, at a charge of 0. Methods can differ by half an eV or more on such a carrier, even on one structure.", "These further numbers aren't settled. A state at a charge of 0 isn't counted, since a carrier is bound less than in r²SCAN with its self-interaction taken out. If it is counted, then by HSE06's own states, at +1, 0 and −1, the metastable (+1/0) lies 0.03 eV below the conduction-band bottom.", "No starting structure put a second electron into the first one's distortion, so a state with two may lie lower than any here, which would deepen its level or add one.", "HSE06 often makes so wide a gap too narrow, by a few tenths of an eV or, in the widest, by over 2 eV, so levels may lie further from one edge or both than is given, and one just inside the true gap may be missed."], "on_the_method": {"known_error": "Twenty donors' levels were 0.13 eV from measured ones on average, but the eight deeper than 0.1 eV were 0.3 off and the worst 1.2."}}, "run_times": {"this_property": ["Our DFT code, r²SCAN single point (16 atoms, 36 k-points): 12 s on 4 vCPUs (Intel Xeon 6975P-C).", "Our DFT code, HSE06 single point (16 atoms, 36 k-points): 82 s on 16 vCPUs (AMD EPYC).", "Our DFT code, r²SCAN single point with band energies (16 atoms, 54 k-points, bands at 4 k-points): 20 s on 4 vCPUs (AMD EPYC).", "Our DFT code, r²SCAN DFPT Γ-point phonons, permittivity and Born charges with their ground state (16 atoms, 48 k-points, further k-points of its own for the field's response): 93 s on 16 vCPUs (Intel Xeon).", "pydefect, finite-size charge corrections, 20 runs: 2 to 3 s each on 4 vCPUs, summing to 46 s.", "Its runs, timed or not, include those on the perfect crystal, and the semilocal search for the defect's structures."]}}